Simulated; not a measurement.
{"formula": "Sc2TiRh5B2", "space_group": "P4/mbm", "property": "surface energy and work function", "of": {"face": "(1 1 0)", "termination": "half a plane of Ti, with ScRh2 at 0.97 Å beneath it as cut"}, "method": {"name": "r²SCAN on a slab", "program": "dft", "known_error": "In our r²SCAN tests, work functions were 0.2 eV too low on average and up to 0.7 (37 faces of 16 crystals), and five elements' mean surface energies within 21% of measurement; compounds' are untested."}, "notes": ["The surface stress is rough: in our test on one face of a metal, it went from 0.8 to 1.9 N/m with the mesh and the thickness.", "The cut leaves half of one plane on each side, and a face that ends in a whole plane can have very different values.", "The slab is bare and stoichiometric. A learned potential (PET-OMat) chose its cut and starting positions, from which r²SCAN relaxed it. A reconstruction may have been missed, and no other thickness was tried."], "values": {"surface_energy_J_per_m2": 2.53, "work_function_eV": 3.79, "tensile_surface_stress_averaged_over_directions_N_per_m": 2.7, "outer_atoms_move_out_from_slab_middle_A": {"Ti": -0.14}}, "structure": {"cell": {"a": 9.279, "c": 3.109}, "sites": [["Sc", "4g", 0.1743, 0.6743, 0], ["Ti", "2a", 0, 0, 0], ["Rh", "2c", 0, 0.5, 0.5], ["Rh", "8j", 0.0712, 0.2175, 0.5], ["B", "4g", 0.3773, 0.8773, 0]], "relaxed_in": "r²SCAN", "starting_structure": "a calculated one from the Materials Cloud three-dimensional crystals database, as copied in the data set Massive Atomic Diversity", "slab": {"atoms": 40, "thickness_A": 13.1, "surface_cell": {"a": 3.11, "b": 13.12, "gamma": 90.0}}}, "ground_state": {"method": "r²SCAN", "program": "dft", "energy_above_hull_meV_per_atom": 0, "magnetic_order": "none"}, "notes_on_the_results": {"notes": ["The cut breaks 19.6 Sc–Rh (2.86 Å), 19.6 Ti–Rh (2.63 Å), 9.8 Rh–Rh (3.00 Å), 9.8 Sc–Ti (3.43 Å) and 4.9 Sc–B (2.66 Å) bonds per nm², for the two new faces together.", "Another cut of this face gives 2.55 J/m², as the mean of its two sides."]}, "run_times": {"this_property": ["The learned potential PET-OMat, first guess at the structure, which DFT may not use (20 atoms): 13 s on 4 vCPUs (AMD EPYC).", "The learned potential PET-OMat, screening and relaxations of candidate slabs, 3 runs (at most 112 atoms): from 97 s (1 face) to 3.6 min (10 faces) on 16 vCPUs (AMD EPYC), summing to 7.4 min.", "r²SCAN relaxation in a fixed cell, 6 runs (cell with vacuum): from 55 s (40 atoms, 36 k-points, 6 steps) to 7.7 min (100 atoms, 12 k-points, 6 steps) on 16 vCPUs, summing to 18 min.", "r²SCAN single point, 9 runs: from 22 s (20 atoms, 900 k-points) to 6.0 min (100 atoms, 30 k-points, cell with vacuum) on 16 vCPUs (AMD EPYC), summing to 19 min.", "Together these used 12 vCPU-hours.", "These runs were for 6 cuts of its faces together."]}}